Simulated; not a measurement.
{"formula": "SrY2Pt9", "space_group": "R-3m", "property": "orbital make-up of the electronic states", "method": {"name": "r²SCAN, with Löwdin's projections of the states", "program": "our DFT code", "known_error": "In our tests on 61 crystals, our DFT code and VASP agreed within 0.05 eV on a centre and 1 point on a share nine times in ten, but another choice of orbitals often changes a share by 10 to 60% of itself, and typically moves a centre by 0.1 eV, or by 0.3 for an early metal's d and 0.7 for a metal's p."}, "notes": ["Our DFT code projects the states on free atoms' orbitals, made orthogonal by Löwdin's method, and our own script averages over energy, so counts and shares are approximate.", "A shell's centre is the mean energy of the middle 80% of its filled states, over all its element's atoms, and its marks are the means around their 10% and 90% points. Its count includes its share of the bonds, so a formally empty shell has one too.", "Energies are from the Fermi level, and states are counted down to −12 eV, or −17 for Y 4d. A shell may have gaps between its marks, so its centre is a mean and needn't be a level. Weight in a distant band can pull a mark far out, and the centre too.", "Densities of states are of both spins, and are converged to about 5%, except beside narrow peaks and in dips. Those at the Fermi level are averaged over about 0.1 eV, so beside a steep edge they take in its tail.", "The rest of the states lies in shells that aren't named, such as most elements' outer s, or in no orbital, as between the atoms. Most metals' empty p shells aren't projected on, so their neighbours' counts and shares take in part of that weight.", "The empty d shell of Sr is projected on for the shares, and not for the counts.", "The d shells of Sr and Y are wide enough to take in part of the neighbours' states, so their weight in the filled states and at the Fermi level can be too high.", "These states are calculated without spin–orbit coupling, which would split Pt 5d."], "values": {"filled_shells": {"Y 4d": {"electrons_per_atom": 2.0, "centre_eV": -3.38, "lower_mark_eV": -6.0, "upper_mark_eV": -0.9}, "Pt 5d": {"electrons_per_atom": 9.0, "centre_eV": -3.43, "lower_mark_eV": -5.7, "upper_mark_eV": -1.1}}, "states_at_the_fermi_level_per_eV_per_atom": 0.72, "mean_states_per_eV_per_atom_in_ranges_from_the_fermi_level": {"−1.5 to 0 eV": 0.84, "−0.3 to 0 eV": 0.62, "0 to 0.3 eV": 0.81, "0 to 1.5 eV": 0.49}, "shares_at_the_fermi_level_percent": {"Pt 5d": 62, "Y 4d": 11, "Sr 4d": 4, "the rest": 23}, "states_at_the_fermi_level_per_eV_per_atom_of_its_element": {"Sr 4d": 0.34, "Y 4d": 0.46, "Pt 5d": 0.6}}, "structure": {"cell": {"a": 5.426, "c": 26.317}, "sites": [["Sr", "3a", 0, 0, 0], ["Y", "6c", 0, 0, 0.14], ["Pt", "3b", 0, 0, 0.5], ["Pt", "6c", 0, 0, 0.3324], ["Pt", "18h", 0.1642, 0.8358, 0.2476]], "relaxed_in": "r²SCAN", "starting_structure": "a calculated one from the Alexandria database"}, "ground_state": {"method": "r²SCAN", "program": "our DFT code", "energy_above_hull_meV_per_atom": 33, "magnetic_order": "none"}, "notes_on_the_results": {"notes": ["Within 1.5 eV of the Fermi level the density of states, per eV and atom and averaged over about 0.1 eV, is highest (1.52) at −1.45 eV. Within 1.5 eV of the Fermi level it is lowest (0.23) at +0.55 eV."]}, "run_times": {"this_property": ["Our DFT code, r²SCAN single point with density of states, 2 runs (12 atoms, 8×8×8 k-mesh, 14×14×14 k-mesh for the density of states): 28 to 82 s each on 16 vCPUs.", "Of these, the runs added for the analysis of the shells (methods run: r²SCAN) used 22 vCPU-minutes.", "Of these, the runs added for the analysis of the Fermi level (methods run: r²SCAN) used 7.5 vCPU-minutes.", "A calculation may also rest on runs that weren't added for it."]}}